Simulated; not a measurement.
{"formula": "Ca3Sb2", "space_group": "Pnma", "property": "Mössbauer parameters", "of": {"nucleus": "121Sb"}, "method": {"name": "r²SCAN+rVV10", "program": "dft", "known_error": "In our tests its isomer shifts missed 16 measured ones by 0.5 mm/s on average, and its quadrupole couplings missed 83 measured ones of various elements, three of them Sb's, by 10% in the median."}, "notes": ["The parameters are for atoms at rest. Velocities are for the γ ray of 37.13 keV. The coupling is eQVzz, for the ground level's tabulated quadrupole moment Q of −543 mb (Stone, IAEA, INDC(NDS)-0833, 2021). A site's number counts its element's sites in the structure's order.", "The isomer shift is against InSb, from the density at the nucleus by a straight line that is fitted to the measured shifts of 16 sites. In our tests that line put InSb itself at +0.47 mm/s, and not at zero. How well it ranks similar crystals hasn't been tested.", "Spin–orbit coupling is left out, which can move the gradients at and beside Sb. In our tests it moved some heavy elements' by next to nothing, and Bi's in Bi₂Se₃ by over half.", "Where the asymmetry is near 1, the signs and Vzz's axis say little.", "The remaining notes are on the crystal's structure and ground state.", "Without spin–orbit coupling, a narrow gap in r²SCAN+rVV10 of a compound of Sb, Te, Hg or Tl can be too wide as well as too narrow.", "With spin–orbit coupling a gap in r²SCAN+rVV10 is usually too narrow, so it needn't be nearer the real one than the gap without."], "values": {"sites": {"Sb1": {"isomer_shift_mm_per_s": 1.42, "quadrupole_coupling_mm_per_s": 2.91, "Vzz_1e21_V_per_m2": -6.65, "asymmetry": 0.67, "Vzz_axis": "at 47° to its shortest bond (to Ca)"}, "Sb2": {"isomer_shift_mm_per_s": 1.55, "quadrupole_coupling_mm_per_s": 3.26, "Vzz_1e21_V_per_m2": -7.44, "asymmetry": 0.96, "Vzz_axis": "along b"}}, "mean_isomer_shift_mm_per_s": 1.48}, "structure": {"cell": {"a": 8.032, "b": 4.617, "c": 17.163}, "sites": [["Ca", "4c", 0.016, 0.25, 0.1078], ["Ca", "4c", 0.1412, 0.25, 0.7192], ["Ca", "4c", 0.3643, 0.25, 0.9371], ["Sb", "4c", 0.1516, 0.25, 0.3011], ["Sb", "4c", 0.2673, 0.25, 0.5458]], "relaxed_in": "r²SCAN+rVV10", "starting_structure": "a guess, made by putting other elements into another crystal's structure, and relaxing or resizing it with learned potentials"}, "ground_state": {"method": "r²SCAN+rVV10", "program": "dft", "energy_above_hull_meV_per_atom": 3, "magnetic_order": "none"}, "notes_on_the_results": {"notes": ["By Löwdin's projections, Sb1's valence shell holds 1.59 s and 4.30 p electrons, of which the p orbital along the axis of Vzz holds 1.47 electrons, and the two across it 1.42 each on average; Sb2's valence shell holds 1.57 s and 4.32 p electrons, of which the p orbital along the axis of Vzz holds 1.47 electrons, and the two across it 1.43 each on average. These counts move charge from anions to cations, so they compare only between sites with like neighbours, and to about 0.03 electron. In our tests an imbalance of under 0.2 electron followed the gradient poorly. In a few test crystals an s electron was worth about −19 mm/s of shift, and a p electron +1."]}, "run_times": {"this_property": ["r²SCAN+rVV10 single point with electric field gradients (20 atoms, 64 k-points): 18 s on 16 vCPUs (AMD EPYC).", "r²SCAN+rVV10 single point (20 atoms, 64 k-points): 23 s on 16 vCPUs (AMD EPYC).", "Together these used 11 vCPU-minutes."]}}